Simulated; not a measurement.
{"formula": "Ce3YN4", "space_group": "Cmmm", "property": "a calculation that gave no result", "of": {"calculation": "magnetocrystalline anisotropy", "settings": {"functional": "r2SCAN", "self-consistent": false}}, "method": {"name": "magnetocrystalline anisotropy, for the crystal as relaxed in r²SCAN", "program": "dft"}, "notes": ["The remaining notes are on the crystal's structure and ground state.", "r²SCAN leaves the 4f electron of trivalent Ce at the Fermi level, which can make an insulator a metal. A partly filled 4f shell has several states in r²SCAN, and a calculation can end in one that is up to 0.1 eV per atom above the lowest.", "r²SCAN can give a metal moments that are too large, or that the real one lacks, and can choose the wrong order."], "caution": "The crystal's structure or ground state is in some doubt; see the notes after the results.", "structure": {"cell": {"a": 7.127, "b": 10.064, "c": 3.557}, "sites": [["Ce", "2a", 0, 0, 0], ["Ce", "4f", 0.25, 0.25, 0.5], ["Y", "2b", 0.5, 0, 0], ["N", "4h", 0.2537, 0, 0.5], ["N", "4i", 0, 0.2531, 0]], "relaxed_in": "r²SCAN", "starting_structure": "a calculated one from the Alexandria database"}, "ground_state": {"method": "r²SCAN", "program": "dft", "energy_above_hull_meV_per_atom": 16, "magnetic_order": "ferromagnetic", "kind_of_order_is_decided_in_this_method": false}, "notes_on_the_results": {"notes": ["The anisotropy is not settled, since the spins' response to spin–orbit coupling could not be solved.", "The remaining notes are on the crystal's structure and ground state.", "The magnetic order is undecided, since the lowest states are too close to rank with confidence."]}, "run_times": {"this_calculation": ["r²SCAN single point with force-theorem magnetic anisotropy, stopped by an error (8 atoms, 324 k-points, spin-polarised): 43 s on 16 vCPUs (AMD EPYC)."]}}